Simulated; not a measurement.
{"formula": "PdGaF6", "space_group": "P-1", "property": "magnetic ground state among collinear orders", "method": {"name": "r²SCAN", "program": "dft", "known_error": "On insulators without a U in our tests, it told rightly whether a magnet has a net moment or is an antiferromagnet in 124 of 135, missed measured ordered moments by 0.4 μB on average, and gave an order to 9 of 22 that really have none. Its competing phases and elements may have used any of our builds. Put on one zero, their energies agreed within 0.13 meV per atom in nine of ten, but about one magnetic run in fifty ended in another state."}, "notes": ["The moments are spins alone, and a site's is that within a sphere whose radius is about 0.4 of its atom's shortest bond.", "A label such as F3 counts that element's sites, in the structure's order."], "caution": "Some of these results are doubtful; see the notes after them.", "values": {"magnetic_order": "antiferromagnetic", "kind_of_order_is_decided_in_this_method": true, "net_moment_μB_per_formula_unit": 0.0, "site_moments_μB": {"Pd": [0.64, -0.64], "F3": [0.09, -0.09]}, "list_of_orders": [{"order": "the ground state's order (spins opposed in all of the Pd–Pd pairs at 4.91 Å, none at 4.93 Å and all at 5.30 Å)", "energy_meV_per_magnetic_atom": -0.8}, {"order": "spins opposed in none of the Pd–Pd pairs at 4.91 Å, none at 4.93 Å and all at 5.30 Å", "energy_meV_per_magnetic_atom": -0.7}, {"order": "spins opposed in none of the Pd–Pd pairs at 4.91 Å, all at 4.93 Å and none at 5.30 Å", "energy_meV_per_magnetic_atom": -0.6}, {"order": "spins opposed in all of the Pd–Pd pairs at 4.91 Å, all at 4.93 Å and none at 5.30 Å", "energy_meV_per_magnetic_atom": -0.6}, {"order": "parallel spins", "energy_meV_per_magnetic_atom": 0}]}, "structure": {"cell": {"a": 4.908, "b": 4.927, "c": 5.304, "alpha": 62.81, "beta": 89.69, "gamma": 61.44}, "sites": [["Pd", "1a", 0, 0, 0], ["Ga", "1f", 0.5, 0, 0.5], ["F", "2i", 0.1132, 0.1437, 0.2526], ["F", "2i", 0.2507, 0.1523, 0.7433], ["F", "2i", 0.4198, 0.4571, 0.2697]], "relaxed_in": "r²SCAN", "starting_structure": "a calculated one from the Alexandria database"}, "ground_state": {"method": "r²SCAN", "program": "dft", "energy_above_hull_meV_per_atom": 53}, "notes_on_the_results": {"notes": ["By their coarse meshes of k-points, the list's energies can be several meV off.", "The lowest orders that were compared lie within 1 meV per magnetic atom of each other, so in this method the crystal would order only below about 10 K, if at all, unless other pairs of spins couple more strongly.", "Spins are opposed in all of the Pd–Pd pairs at 4.91 Å and in none at 4.93 Å. The spins form alternating (1 0 −1) layers, 3.6 Å apart.", "This is the lowest state found from nine collinear starts. The list's distances and energies, per Pd, are from rougher runs with fewer k-points, on the structure relaxed from parallel spins. With the full k-points, and relaxed only where that promised a gain, this state lies 0.8 meV per Pd below parallel spins. Relaxing this order promised next to no gain, so its structure is the one to which the parallel start relaxed. The list leaves out further states, from −0.2 up.", "Without a U, the gap in r²SCAN of a compound with moments on an open d shell can be several times too narrow."]}}